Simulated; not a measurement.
{"formula": "Rb3Pu2HfS6", "space_group": "C2/m", "property": "orbital make-up of the electronic states", "method": {"name": "r²SCAN+rVV10, with Löwdin's projections of the states", "program": "our DFT code", "known_error": "In our tests on 61 crystals, our DFT code and VASP agreed within 0.05 eV on a centre and 1 point on a share nine times in ten, but another choice of orbitals often changes a share by 10 to 60% of itself, and typically moves a centre by 0.1 eV, or by 0.3 for an early metal's d and 0.7 for a metal's p."}, "notes": ["Our DFT code projects the states on free atoms' orbitals, made orthogonal by Löwdin's method, and our own script averages over energy, so counts and shares are approximate.", "A shell's centre is the mean energy of the middle 80% of its filled states, over all its element's atoms, and its marks are the means around their 10% and 90% points. Its count includes its share of the bonds, so a formally empty shell has one too.", "Energies are from the Fermi level, and states are counted down to −12 eV, or −17 for Rb 4p, Pu 6d, Hf 5d and S 3p. A shell may have gaps between its marks, so its centre is a mean and needn't be a level. Weight in a distant band can pull a mark far out, and the centre too.", "In reality the 5f states of Pu are much changed by spin–orbit coupling and by correlation, which are left out, so their figures are only a rough guide.", "Densities of states are of both spins, and are converged to about 5%, except beside narrow peaks and in dips. Those at the Fermi level are averaged over about 0.1 eV, so beside a steep edge they take in its tail.", "The empty d shell of Rb isn't projected on, though those of Ca, Sr and Ba are. So the other atoms' figures take in part of that weight, and can read up to about a fifth higher than they would beside one of those three.", "The rest of the states lies in shells that aren't named, such as most elements' outer s, or in no orbital, as between the atoms. Most metals' empty p shells aren't projected on, so their neighbours' counts and shares take in part of that weight.", "The d shell of Pu is wide enough to take in part of the neighbours' states, so its weight in the filled states and at the Fermi level can be too high.", "These states are calculated without spin–orbit coupling, which would split Hf 5d and Rb 4p.", "The remaining notes are on the crystal's structure and ground state.", "A partly filled 5f shell has several states in r²SCAN, and a calculation can end in one that is up to 0.1 eV per atom above the lowest, with another gap and another ranking of the magnetic orders. In our tests, r²SCAN's volumes for metals with moments on plutonium ran from 6% too small to 10% too large.", "The ground state's moments on plutonium are the spins alone, without the orbital moments that spin–orbit coupling brings. The real moments on plutonium, and their order, may be quite different, and in many such metals they vanish.", "DFT can miss strong correlation in the 5f bands of plutonium, so the real states at the Fermi level may be quite different.", "r²SCAN+rVV10 can give a metal moments that are too large, or that the real one lacks, and can choose the wrong order."], "caution": "The crystal's structure or ground state is in some doubt; see the notes after the results.", "structure": {"cell": {"a": 6.959, "b": 12.165, "c": 7.929, "beta": 107.25}, "sites": [["Rb", "2a", 0, 0, 0], ["Rb", "4g", 0, 0.3282, 0], ["Pu", "4h", 0, 0.166, 0.5], ["Hf", "2d", 0, 0.5, 0.5], ["S", "4i", 0.2554, 0, 0.6943], ["S", "8j", 0.2177, 0.3462, 0.6917]], "relaxed_in": "r²SCAN+rVV10", "starting_structure": "a calculated one from the Alexandria database"}, "values": {"filled_shells": {"Rb 4p": {"electrons_per_atom": 6.0, "centre_eV": -12.73, "lower_mark_eV": -13.4, "upper_mark_eV": -12.5}, "Pu 6d": {"electrons_per_atom": 1.9, "centre_eV": null, "lower_mark_eV": null, "upper_mark_eV": -2.8}, "Pu 5f": {"electrons_per_atom": 5.5, "centre_eV": -0.96, "lower_mark_eV": -2.4, "upper_mark_eV": -0.4}, "Hf 5d": {"electrons_per_atom": 2.6, "centre_eV": null, "lower_mark_eV": null, "upper_mark_eV": -2.1}, "S 3p": {"electrons_per_atom": 4.8, "centre_eV": -4.05, "lower_mark_eV": -5.3, "upper_mark_eV": -3.1}}, "states_at_the_fermi_level_per_eV_per_atom": 0.51, "mean_states_per_eV_per_atom_in_ranges_from_the_fermi_level": {"−1.5 to 0 eV": 0.55, "−0.3 to 0 eV": 0.27, "0 to 0.3 eV": 0.47, "0 to 1.5 eV": 0.52}, "shares_at_the_fermi_level_percent": {"Pu 5f": 71, "Hf 5d": 11, "Pu 6d": 10, "S 3p": 4, "the rest": 5}, "states_at_the_fermi_level_per_eV_per_atom_of_its_element": {"Pu 6d": 0.29, "Pu 5f": 2.16, "Hf 5d": 0.66, "S 3p": 0.038}}, "ground_state": {"method": "r²SCAN+rVV10", "program": "our DFT code", "energy_above_hull_meV_per_atom": 17, "magnetic_order": "ferromagnetic", "kind_of_order_is_decided_in_this_method": false}, "notes_on_the_results": {"notes": ["Part of Pu 6d lies far down, among the s bands, which pull its lower mark down to −14.0 eV, and can pull its centre too, which comes out at −6.21 eV, so neither is given as a value.", "Part of Hf 5d lies far down, among the s bands, which pull its lower mark down to −11.8 eV, and can pull its centre too, which comes out at −5.06 eV, so neither is given as a value.", "Within 1.5 eV of the Fermi level the density of states, per eV and atom and averaged over about 0.1 eV, is highest (1.42) at −0.65 eV. It stays above half of that from −0.78 to −0.53 eV. Within 1.5 eV of the Fermi level it is lowest (0.016) at −0.30 eV.", "The remaining notes are on the crystal's structure and ground state.", "The magnetic order is undecided, since the lowest states are too close to rank with confidence."]}, "run_times": {"this_property": ["Our DFT code, r²SCAN+rVV10 single point with density of states (12 atoms, 180 k-points, 1,089-point k-mesh for the density of states, spin-polarised): 87 s on 16 vCPUs (AMD EPYC)."]}}